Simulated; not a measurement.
{"formula": "AgCu4F8", "space_group": "C2/m", "property": "plasma frequency and Fermi velocity", "method": {"name": "r²SCAN+U (U = 3 eV on Cu)", "program": "The DFT code and BoltzTraP2 26.3.1", "known_error": "In our tests on 28 metals, its plasma frequencies missed the measured ones by 13% in the median and were mostly too high, most of all in the magnets Fe and FeSn, at 1.7 and 2.6 times the measured."}, "notes": ["BoltzTraP2 interpolated the bands from 826 irreducible k-points. The sums over the Fermi surface are at 300 K, without spin–orbit coupling. The plasma frequency is Drude's, unscreened. All electrons are taken to have one mean free path λ, which isn't calculated. Correlations that make electrons heavier are left out.", "These figures depend on the U, and this method can leave a real Mott insulator metallic.", "These are the figures of the magnetic order that is given, and can change much with that order.", "The remaining notes are on the crystal's structure and ground state.", "r²SCAN+U can choose the wrong magnetic order, or give one to a crystal that really has none."], "caution": "Some of these results are doubtful; see the notes after them.", "values": {"plasma_frequency_eV": 0.49, "rms_fermi_velocity_1e5_m_per_s": 0.34, "resistivity_times_mean_free_path_1e-16_ohm_m2": 80.3, "lowest_plasma_frequency_eV": 0.19, "highest_plasma_frequency_eV": 0.7, "resistivity_times_mean_free_path_along_best_axis_1e-16_ohm_m2": 46.5, "resistivity_times_mean_free_path_along_worst_axis_1e-16_ohm_m2": 371, "spin_polarisation_of_current_percent": -100}, "structure": {"cell": {"a": 11.101, "b": 5.937, "c": 7.5, "beta": 129.83}, "sites": [["Ag", "2a", 0, 0, 0], ["Cu", "4h", 0, 0.2519, 0.5], ["Cu", "4i", 0.2695, 0, 0.0077], ["F", "4i", 0.0116, 0, 0.3414], ["F", "4i", 0.4857, 0, 0.6576], ["F", "8j", 0.2332, 0.2408, 0.1577]], "relaxed_in": "r²SCAN+U (U = 3 eV on Cu)", "starting_structure": "a calculated one from the Alexandria database"}, "ground_state": {"method": "r²SCAN+U", "program": "dft", "energy_above_hull_meV_per_atom": 146, "magnetic_order": "ferromagnetic", "kind_of_order_is_decided_in_this_method": false}, "notes_on_the_results": {"notes": ["The plasma frequency is 0.70 eV along b, 0.45 at 15° from c and 0.19 at 15° from the normal to the bc plane, with a root mean square of 0.49.", "The resistivity times λ is 46.5 × 10⁻¹⁶ Ω m² along b, 76.0 at 13° from c and 371 at 13° from the normal to the bc plane, with a harmonic mean of 80.3.", "The mean plasma frequency is 0.00 eV for the majority spin and 0.49 eV for the minority spin, which add in squares. In these sums the two spins have 0.00 and 1.19 states per eV and atom. With one relaxation time, the current's spin polarisation is 100%, in favour of the minority spin.", "A plasma frequency under 0.2 eV may be mostly the k-mesh's noise.", "The remaining notes are on the crystal's structure and ground state.", "The magnetic order is undecided, since the lowest states are too close to rank with confidence.", "The ground state's Fermi level lies less than 0.1 eV above a gap of about 1.8 eV, with 1 electron between them for every 13 atoms.", "The crystal comes out as a metal with its U, which suits insulators: a U favours moments, and an order of charges or orbitals that would open a gap can be missed."]}, "run_times": {"this_property": ["r²SCAN+U single point with band energies, 6 runs (13 atoms, 576 k-points, spin-polarised): from 40 s to 67 s (both of those: bands at 413 k-points) on 16 vCPUs (AMD EPYC), summing to 5.2 min.", "BoltzTraP2, band interpolation and Boltzmann transport, 3 runs (13 atoms, 4 bands): from 4 s (113 irreducible k-points) to 6 s (826 irreducible k-points) on 4 vCPUs (AMD EPYC), summing to 15 s.", "Together these used 83 vCPU-minutes."]}}